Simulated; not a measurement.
{"material": "amorphous SiO₂/largely crystalline HfO₂ with an oxide layer of 75% Gd and 25% Ca", "family": "dipole layers between amorphous silica and largely crystalline hafnia", "design": {"dopant": "Gd", "codopant": "Ca", "share": 25}, "added_cations_1e14_per_cm2": {"Ca": 1.81, "Gd": 5.44}, "method": "Learned potentials made this structure. NEP89 quenched the two films, and PET-MAD relaxed them, and then, with every mass set to 25 u, melted the middle of the stack at 5000 K, held it at 3200 K for 4.5 ps, cooled it to 1400 K in 9 ps and then to 100 K, and relaxed it. r²SCAN in VASP at 420 eV (PAW, Γ point, dipole correction) then relaxed it for up to 12 steps, towards 0.12 eV/Å. Atoms tagged 0 stayed where the potentials put them, and those tagged 2 moved as one body. A threshold shift is the vacuum step of a blank, which is the same stack with a layer of HfO₂, less this stack's. The learned potential is poor for open 4f shells, so it melted Y in place of Gd, and only the DFT relaxation tells the two apart. There Gd is trivalent, with its 4f electrons held in the core, so their levels are left out of the gap. Our DFT code has no PAW file of Eu, Gd or Yb with 4f in the core, so VASP calculated these cells. The undoped ones are our DFT code's.", "check_against_measurements": "This method missed its check: for six elements, differences between mean shifts were 0.32 V off, where 0.25 was allowed and predicting no change gives 0.44. That supports a large change's direction, and not its size. The other quantities are unchecked. No measured shift was compared for Ca. Measured with Gd alone, in other stacks: about −0.35 V from a cap of unknown dose, though +0.11 V without the gate's silicon overlayer (Caraveo-Frescas et al., Applied Physics Letters, 2012).", "limits": "There is no silicon channel, gate metal or fixed charge, and the layer was put at the interface by hand. The potentials have no explicit long-range electrostatics. PET-MAD's energies favour large dipoles more than r²SCAN's do, so it probably exaggerates differences between layers. The slab's free faces can set its gap. The melt's height is fixed by an assumed volume for each oxide, which the added thickness mostly repeats.", "note": "This is one small glass. Its step scatters from glass to glass by 0.6 to 1.2 V, depending on the layer, so only the mean of many is a prediction. A state's shares are of its weight inside VASP's PAW spheres, and another division would give other shares.", "zero_of_the_shifts": "The blank only adds HfO₂ to HfO₂, which should shift nothing, yet its vacuum step lies 0.26 ± 0.05 V from that of the stack with no layer, for an unknown cause. So the zero of these shifts is unsure by about that much, and those from the blank were mostly more negative than the measured ones.", "threshold_shift_of_all_cells_V": {"mean": -0.67, "standard_error": 0.079, "cells": 127, "mean_from_the_stack_with_no_layer": -0.409}, "r2SCAN": {"vacuum_step_hafnia_less_silica_eV": -1.096, "slab_gap_eV": 3.739, "highest_filled_state_shares": {"O": 0.92, "Si": 0.0, "Hf": 0.05, "Gd": 0.01, "Ca": 0.01}, "lowest_empty_state_shares": {"O": 0.13, "Si": 0.0, "Hf": 0.87, "Gd": 0.0, "Ca": 0.0}, "threshold_shift_V": -0.549, "largest_force_left_eV_per_angstrom": 0.453, "dopants": {"Ca": {"effective_coordination_number": 4.72, "oxygen_bond_angstrom": 2.321, "share_of_its_oxygens_on_Si": 0.8, "share_of_its_oxygens_on_Hf": 0.3}, "Gd": {"effective_coordination_number": 5.06, "oxygen_bond_angstrom": 2.283, "share_of_its_oxygens_on_Si": 0.21, "share_of_its_oxygens_on_Hf": 0.71}}, "Si_O_Si_bridges": 43, "oxygens_on_one_Si": 9, "O_O_bonds": 0}, "structure_from_the_learned_potentials": {"cell_angstrom": [10.5, 10.5, 29.0], "elements": "O Si Si O O Si Si O O Si O O Si O O O O O Si O O O O O O O O O Si O O Si O O O Si Si O O O Si O O O Si O O Si O O Si Si Si O Si O O O O Si O O Si Si Si O Si Si O O O O O O Hf O Hf Hf O O O O Hf Hf O Hf O O O O O O Hf Hf O O Hf Hf O O Hf O O Hf Hf O O O O Hf Hf O O Hf O O Hf O O O O O Hf O O Hf O Hf O Hf O O O O Hf O O O Hf O O O O Hf Gd Gd Gd Gd Gd Gd O O O O O Ca O O O O O O Ca", "tags": "0111010000010110100011110101010100000000111101111010001110010101110110011122112221212211122212112211221222211112112111221212121112222212112211211111111111111111111", "positions_angstrom": [[0.079, 10.281, 7.652], [5.792, 3.056, 13.659], [6.677, 5.659, 12.677], [1.081, 3.626, 9.817], [1.404, 2.57, 7.448], [7.226, 2.966, 9.035], [5.028, 10.358, 7.016], [2.867, 2.865, 5.338], [10.083, 4.404, 7.672], [9.795, 4.608, 6.06], [2.537, 8.238, 8.42], [8.133, 5.063, 12.651], [1.362, 2.436, 5.827], [8.792, 7.964, 11.74], [4.628, 0.234, 10.962], [9.0, 10.304, 5.493], [7.193, 2.501, 14.224], [5.268, 10.115, 8.595], [1.043, 3.939, 8.248], [8.203, 4.44, 5.709], [8.673, 9.362, 9.529], [5.875, 5.918, 11.262], [1.375, 1.418, 11.189], [0.505, 8.947, 10.064], [4.459, 1.349, 6.713], [9.834, 10.307, 11.881], [0.972, 0.906, 5.436], [4.479, 8.03, 10.223], [0.024, 10.211, 6.014], [2.218, 3.784, 12.088], [4.045, 9.175, 6.483], [4.916, 1.824, 10.806], [6.815, 3.069, 7.492], [0.403, 8.743, 5.493], [2.076, 5.134, 7.853], [9.358, 0.05, 8.704], [3.682, 5.298, 8.075], [0.218, 3.483, 5.3], [10.279, 6.094, 5.61], [7.656, 1.917, 5.373], [4.428, 6.494, 10.818], [0.807, 5.92, 13.116], [8.258, 3.812, 9.772], [3.572, 2.492, 10.196], [0.621, 7.326, 6.233], [3.983, 5.473, 9.633], [5.426, 2.487, 12.17], [5.254, 9.464, 10.163], [6.562, 9.084, 11.071], [2.228, 7.192, 6.023], [9.595, 9.064, 10.875], [4.264, 2.882, 6.184], [7.805, 0.562, 6.238], [8.265, 0.832, 7.783], [10.269, 1.264, 11.31], [6.126, 2.063, 9.729], [6.687, 7.239, 13.24], [6.435, 10.212, 6.234], [4.238, 3.925, 7.441], [1.761, 6.882, 12.191], [4.31, 6.599, 7.321], [1.279, 6.712, 10.488], [3.308, 7.849, 7.032], [2.129, 2.827, 10.876], [1.155, 7.755, 9.17], [9.731, 1.234, 9.757], [7.058, 3.302, 5.921], [7.352, 8.541, 12.401], [3.356, 6.421, 12.037], [5.545, 3.432, 5.304], [0.199, 7.421, 7.818], [9.619, 2.406, 12.249], [6.947, 7.294, 19.884], [4.468, 5.458, 17.851], [4.192, 3.75, 22.174], [0.31, 3.753, 23.649], [8.365, 0.454, 17.726], [5.728, 8.86, 19.399], [5.608, 5.505, 21.692], [3.078, 5.5, 21.886], [2.752, 0.249, 23.697], [10.021, 5.79, 17.813], [6.856, 1.999, 23.275], [0.456, 5.667, 19.62], [8.329, 5.5, 21.887], [6.857, 8.999, 23.275], [9.456, 4.024, 15.612], [9.622, 0.351, 20.01], [4.39, 7.213, 19.966], [8.001, 7.249, 23.699], [5.561, 3.753, 23.647], [5.605, 2.003, 21.689], [9.235, 2.454, 14.325], [1.607, 8.998, 23.276], [2.052, 2.098, 18.436], [2.108, 4.81, 18.994], [1.607, 5.499, 23.277], [4.193, 7.25, 22.176], [7.5, 9.573, 13.586], [7.387, 2.282, 18.338], [1.606, 1.999, 23.275], [0.311, 0.253, 23.648], [4.558, 1.784, 17.865], [9.444, 3.75, 22.175], [9.443, 7.252, 22.175], [0.31, 7.255, 23.651], [0.356, 2.004, 21.691], [4.824, 3.681, 19.861], [6.916, 0.013, 19.25], [8.288, 7.214, 18.184], [3.406, 3.722, 18.016], [3.079, 8.999, 21.887], [2.299, 3.616, 16.363], [5.698, 5.657, 19.511], [8.002, 0.249, 23.698], [4.615, 9.271, 15.062], [1.08, 1.923, 16.264], [9.937, 3.754, 19.935], [2.751, 7.247, 23.699], [3.078, 2.002, 21.886], [9.255, 9.125, 18.1], [8.328, 9.001, 21.887], [2.952, 0.157, 18.447], [2.753, 3.749, 23.7], [6.58, 8.143, 17.616], [9.442, 0.251, 22.174], [4.206, 9.119, 18.018], [5.811, 1.766, 19.501], [6.987, 0.08, 16.371], [4.192, 0.251, 22.174], [5.56, 0.254, 23.648], [0.358, 5.505, 21.692], [8.329, 2.001, 21.885], [5.56, 7.253, 23.65], [0.334, 9.04, 19.499], [0.357, 9.003, 21.691], [4.426, 0.259, 20.032], [1.556, 7.354, 19.652], [6.857, 5.499, 23.276], [5.607, 9.003, 21.692], [1.646, 0.154, 19.992], [7.333, 5.303, 18.372], [8.003, 3.749, 23.699], [0.456, 1.853, 19.674], [8.804, 3.855, 17.751], [2.502, 8.917, 14.912], [10.346, 6.132, 15.443], [4.972, 0.797, 15.822], [6.798, 8.526, 15.388], [2.948, 7.245, 18.012], [1.859, 7.124, 15.965], [0.867, 2.485, 14.422], [9.576, 7.27, 19.999], [2.546, 0.521, 16.186], [9.573, 1.068, 15.689], [9.848, 4.635, 11.404], [4.576, 2.576, 14.62], [1.584, 9.245, 17.91], [1.818, 8.321, 12.93], [8.572, 7.203, 16.044], [10.047, 1.914, 17.86], [5.694, 4.704, 13.599], [2.681, 3.994, 14.116]]}, "structure_after_r2SCAN": {"cell_angstrom": [10.5, 10.5, 29.0], "elements": "O Si Si O O Si Si O O Si O O Si O O O O O Si O O O O O O O O O Si O O Si O O O Si Si O O O Si O O O Si O O Si O O Si Si Si O Si O O O O Si O O Si Si Si O Si Si O O O O O O Hf O Hf Hf O O O O Hf Hf O Hf O O O O O O Hf Hf O O Hf Hf O O Hf O O Hf Hf O O O O Hf Hf O O Hf O O Hf O O O O O Hf O O Hf O Hf O Hf O O O O Hf O O O Hf O O O O Hf Gd Gd Gd Gd Gd Gd O O O O O Ca O O O O O O Ca", "tags": "0111010000010110100011110101010100000000111101111010001110010101110110011122112221212211122212112211221222211112112111221212121112222212112211211111111111111111111", "positions_angstrom": [[0.079, 10.281, 7.652], [5.497, 3.237, 13.54], [6.638, 5.752, 12.633], [1.067, 3.661, 9.827], [1.404, 2.57, 7.448], [7.126, 3.07, 9.046], [5.028, 10.358, 7.016], [2.867, 2.865, 5.338], [10.083, 4.404, 7.672], [9.795, 4.608, 6.06], [2.537, 8.238, 8.42], [8.111, 5.148, 12.722], [1.362, 2.436, 5.827], [8.846, 8.053, 11.781], [4.662, 0.236, 10.984], [9.0, 10.304, 5.493], [6.851, 2.584, 14.138], [5.268, 10.115, 8.595], [1.043, 3.939, 8.248], [8.203, 4.44, 5.709], [8.762, 9.36, 9.57], [5.842, 5.95, 11.212], [1.333, 1.584, 11.312], [0.597, 8.985, 10.077], [4.459, 1.349, 6.713], [9.868, 10.426, 11.867], [0.972, 0.906, 5.436], [4.446, 8.06, 10.215], [0.024, 10.211, 6.014], [2.646, 3.849, 11.927], [4.045, 9.175, 6.483], [4.847, 1.829, 10.732], [6.815, 3.069, 7.492], [0.403, 8.743, 5.493], [2.076, 5.134, 7.853], [9.358, 0.05, 8.704], [3.682, 5.298, 8.075], [0.218, 3.483, 5.3], [10.279, 6.094, 5.61], [7.656, 1.917, 5.373], [4.383, 6.526, 10.798], [0.705, 5.792, 12.84], [8.09, 4.026, 9.733], [3.494, 2.347, 10.001], [0.621, 7.326, 6.233], [3.961, 5.482, 9.629], [5.274, 2.63, 12.043], [5.245, 9.474, 10.135], [6.614, 9.069, 10.904], [2.228, 7.192, 6.023], [9.71, 9.126, 10.922], [4.264, 2.882, 6.184], [7.805, 0.562, 6.238], [8.265, 0.832, 7.783], [10.236, 1.383, 11.242], [6.114, 2.065, 9.715], [6.644, 7.345, 13.104], [6.435, 10.212, 6.234], [4.238, 3.925, 7.441], [1.614, 6.858, 12.009], [4.31, 6.599, 7.321], [1.168, 6.648, 10.346], [3.308, 7.849, 7.032], [2.188, 2.883, 10.828], [1.14, 7.783, 9.131], [9.796, 1.272, 9.678], [7.058, 3.302, 5.921], [7.345, 8.632, 12.288], [3.247, 6.546, 11.966], [5.545, 3.432, 5.304], [0.199, 7.421, 7.818], [9.378, 2.539, 11.952], [6.362, 7.399, 19.569], [3.952, 5.542, 17.526], [3.597, 3.851, 21.795], [-0.285, 3.854, 23.269], [7.764, 0.517, 17.696], [5.122, 8.951, 19.078], [5.012, 5.606, 21.312], [2.483, 5.601, 21.507], [2.157, 0.35, 23.317], [9.478, 5.9, 17.491], [6.261, 2.1, 22.895], [-0.095, 5.771, 19.271], [7.734, 5.601, 21.507], [6.262, 9.099, 22.895], [9.12, 4.085, 15.395], [9.006, 0.459, 19.65], [3.822, 7.317, 19.608], [7.406, 7.349, 23.319], [4.966, 3.854, 23.267], [5.01, 2.104, 21.31], [8.884, 2.662, 13.955], [1.012, 9.098, 22.897], [1.457, 2.234, 18.08], [1.578, 4.961, 18.684], [1.011, 5.6, 22.898], [3.598, 7.351, 21.796], [7.347, 9.733, 13.415], [6.811, 2.391, 18.179], [1.011, 2.1, 22.895], [-0.284, 0.354, 23.268], [3.987, 1.92, 17.561], [8.849, 3.851, 21.795], [8.848, 7.352, 21.795], [-0.285, 7.355, 23.271], [-0.239, 2.105, 21.312], [4.224, 3.793, 19.557], [6.299, 0.114, 19.056], [7.728, 7.297, 17.893], [2.863, 3.839, 17.726], [2.484, 9.1, 21.507], [1.797, 3.841, 16.103], [5.142, 5.766, 19.18], [7.407, 0.35, 23.318], [4.148, 9.432, 14.732], [0.582, 2.123, 15.878], [9.383, 3.849, 19.549], [2.156, 7.348, 23.32], [2.483, 2.102, 21.506], [8.697, 9.195, 17.8], [7.733, 9.101, 21.507], [2.367, 0.279, 18.062], [2.157, 3.85, 23.321], [6.039, 8.292, 17.343], [8.847, 0.352, 21.794], [3.635, 9.244, 17.668], [5.184, 1.883, 19.208], [6.544, 0.251, 16.174], [3.597, 0.352, 21.794], [4.965, 0.355, 23.268], [-0.238, 5.605, 21.313], [7.734, 2.102, 21.505], [4.965, 7.354, 23.27], [-0.21, 9.133, 19.125], [-0.238, 9.104, 21.311], [3.804, 0.365, 19.676], [0.973, 7.481, 19.28], [6.262, 5.6, 22.897], [5.012, 9.104, 21.312], [1.032, 0.262, 19.586], [6.769, 5.419, 18.061], [7.407, 3.85, 23.32], [-0.137, 1.953, 19.286], [8.223, 3.934, 17.422], [1.988, 9.1, 14.656], [9.811, 6.222, 15.133], [4.522, 0.975, 15.537], [6.354, 8.708, 15.137], [2.389, 7.313, 17.636], [1.39, 7.181, 15.583], [0.527, 2.854, 14.071], [9.009, 7.355, 19.66], [2.075, 0.719, 15.865], [9.414, 1.204, 15.092], [9.705, 4.799, 11.198], [4.209, 2.847, 14.433], [1.018, 9.364, 17.505], [1.418, 8.313, 12.668], [8.012, 7.261, 15.8], [9.425, 1.91, 17.492], [5.595, 4.877, 13.534], [2.285, 4.336, 13.945]]}, "run_times": ["melt and quench of 2 cells with the learned potential PET-MAD, 64 runs (163 atoms): 2,271 to 5,568 s each on 4 vCPUs (AMD EPYC, Intel Xeon).", "r²SCAN relaxation in VASP, 127 runs (163 atoms): 936 to 10,244 s each on 16 vCPUs (AMD EPYC, Intel Xeon).", "HSE06 single point in VASP, 4 runs (163 atoms): 1,462 to 2,427 s each on 16 vCPUs (AMD EPYC, Intel Xeon)."]}